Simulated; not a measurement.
{"reaction": "Ge(NEtMe)4 → Ge(NEtMe)3 + NEtMe", "what": "Loss of NEtMe from tetrakis(ethylmethylamino)germane as a radical, in the gas", "ligands": {"NEtMe": "ethylmethylamido"}, "about": "Each species is calculated as one uncharged molecule in vacuum, in its lowest form found, whatever its form in a real solid, liquid or vapour. Molecules are chosen to fill series, and some have never been made.", "series": ["Loss of NEtMe from M(NEtMe)4 as a radical, in the gas", "Loss of X from GeX4 as a radical, in the gas", "Loss of NEtMe from Ge(NEtMe)Z3 as a radical, in the gas"], "method": {"program": "The DFT code, in Gaussian basis sets, with all electrons and scalar relativity (X2C).", "structures": "Shapes, conformers and spins were searched with the learned potential OrbMol-v2. The lowest few of each spin were then relaxed in PBE0-D3(BJ), which also gave the harmonic vibrations. That used x2c-TZVPPall on C and H, and the energies' basis on other atoms.", "energies": "Single points on those structures, each with a search for lower electronic states, in x2c-TZVPPall (quadruple zeta from K on) with added diffuse functions, and with no counterpoise correction. Open shells are unrestricted, and so is a singlet where that lowers it. Each species has the spin that is lowest in ωB97M-V, which is the main method. ωB97M(2) is a double hybrid.", "thermal_terms": "An ideal gas at 1 bar, of rigid rotors with PBE0-D3(BJ)'s unscaled harmonic vibrations. The entropy of modes under about 100 cm⁻¹ is damped by Grimme's formula. Only one conformer counts, so entropies and free energies of floppy molecules are rough. All the methods share these terms, and the spin–orbit shift.", "charges_and_bond_orders": "Intrinsic charges and spin populations come from the DFT code's own form of intrinsic atomic orbitals, and bond orders are Wiberg–Mayer indices in similar orbitals.", "spin_orbit_coupling": "Only degenerate radicals' first-order lowering is counted, from their PBE0 orbitals, or for a free atom from the DFT code's built-in PBE atom."}, "check_against_measurements": "This reaction counts as unchecked, as the check had too few cases like it. On 36 measured main-group bond enthalpies (nearly all to H, halogens or alkyls, and none of them to Ga or In), ωB97M-V is off by a mean of 10 kJ/mol (3.1%), and passes the marks that were set beforehand.", "check_of_the_search": "Of 139 random reactions that were searched again, with 2.5 times the effort and other random starts, 0 of 263 species and 2 of 32 saddles came out over 4 kJ/mol lower. The largest fall in a barrier was 41 kJ/mol (13%). The reaction enthalpies moved by a mean of 0.1 kJ/mol (0.04%). That leaves out 1 whose repeat hadn't ended.", "products_less_reactants": {"enthalpy_at_298_K_kJ_per_mol": {"ωB97M-V": 313.3, "PBE0-D3(BJ)": 289.8, "r²SCAN-D4": 262.3, "ωB97M(2)": 317.9}, "agreement": "The 4 values agree on its sign. They span 56 kJ/mol, or 18% of ωB97M-V's.", "its_parts_kJ_per_mol": {"ωB97M-V electronic energy": 328.1, "spin–orbit shift": 0.0, "PBE0-D3(BJ) zero-point energy": -17.9, "heating to 298 K": 3.0}, "PBE0-D3(BJ)_entropy_at_298_K_J_per_mol_K": 229, "ωB97M-V_Gibbs_energy_at_1_bar_kJ_per_mol": {"298 K": 245, "500 K": 199, "700 K": 154}, "D3(BJ)_dispersion's_part_of_PBE0's_value_kJ_per_mol": 38.8}, "the_broken_bond_in_PBE0-D3(BJ)": {"ligand": "NEtMe", "distances_Å": {"Ge–N": 1.824}, "bond_order": 0.83, "relaxed_force_constant_N_per_m": 338, "ligand's_intrinsic_charge_e": -0.32, "ligand's_Bader_charge_e": -0.55, "electronic_energy_to_part_the_unrelaxed_fragments_kJ_per_mol": 330, "their_relaxation_afterwards_kJ_per_mol": {"the rest": -16, "the ligand": -10}}, "ceilings_on_the_rate": {"method": "A rough ceiling, as no path was searched: the equilibrium constant, times the rate at which the two products would rejoin if every collision of hard spheres 5 Å across did so, and at most kT/h. A barrier to rejoining, a change of spin or the need to line up makes the real rate lower, perhaps by powers of ten. It's the forward rate alone, in the high-pressure limit, so a small molecule at a reactor's pressure can be far slower, and a surface far faster. The rates aren't checked against measurements, and an error of 10 kJ/mol changes one 8-fold at 300 °C. The methods share their entropies, whose error can be tenfold too, and isn't in the spread.", "200 °C": {"log10_of_the_rate_per_s": {"ωB97M-V": -12.9, "PBE0-D3(BJ)": -10.3, "r²SCAN-D4": -7.3, "ωB97M(2)": -13.4}, "spread_across_methods_in_powers_of_ten": 6.1, "in_ωB97M-V": {"set_by": "the products' parting", "ΔH_kJ_per_mol": 312, "log10_of_the_prefactor_of_exp(−ΔH/RT)_per_s": 21.6}}, "300 °C": {"log10_of_the_rate_per_s": {"ωB97M-V": -6.9, "PBE0-D3(BJ)": -4.8, "r²SCAN-D4": -2.3, "ωB97M(2)": -7.4}, "spread_across_methods_in_powers_of_ten": 5.1, "in_ωB97M-V": {"set_by": "the products' parting", "ΔH_kJ_per_mol": 311, "log10_of_the_prefactor_of_exp(−ΔH/RT)_per_s": 21.4}}, "400 °C": {"log10_of_the_rate_per_s": {"ωB97M-V": -2.7, "PBE0-D3(BJ)": -0.9, "r²SCAN-D4": 1.2, "ωB97M(2)": -3.1}, "spread_across_methods_in_powers_of_ten": 4.3, "in_ωB97M-V": {"set_by": "the products' parting", "ΔH_kJ_per_mol": 310, "log10_of_the_prefactor_of_exp(−ΔH/RT)_per_s": 21.3}}}, "species": [{"species": "Ge(NEtMe)4", "name": "tetrakis(ethylmethylamino)germane", "formula": "C12H32GeN4", "spin": "singlet", "starts_relaxed": {"by the learned potential": 84, "by DFT, until clearly higher": 2}, "in_PBE0-D3(BJ)": {"bonds_to_the_centre": [{"ligand": "NEtMe", "count": 4, "distances_Å": {"Ge–N": 1.824}, "bond_order": 0.83, "relaxed_force_constant_N_per_m": 338, "ligand's_intrinsic_charge_e": -0.32}], "angles_degrees": {"N–Ge–N": [104, 112]}, "centre's_charge_e": {"intrinsic": 1.29, "Bader": 2.22}, "dipole_moment_D": 0.0, "highest_filled_level_eV": -5.84, "orbital_gap_eV": 5.61, "zero_point_energy_kJ_per_mol": 1164.8, "entropy_at_298_K_J_per_mol_K": 669, "strongest_harmonic_infrared_bands_[cm⁻¹,km/mol]": [[1029, 331], [1243, 206], [2974, 366], [2998, 314], [3117, 203]], "atoms_Å": "Ge 0.000 0.000 0.000; C -3.091 1.873 -0.054; C -2.563 0.760 -0.950; N -1.785 -0.254 -0.277; C -2.540 -1.177 0.531; H -3.682 2.588 -0.632; H -2.264 2.413 0.413; H -3.730 1.481 0.739; H -3.405 0.270 -1.457; H -1.947 1.197 -1.740; H -1.871 -1.919 0.971; H -3.276 -1.712 -0.083; H -3.090 -0.700 1.356; C -0.186 -0.204 3.604; C -0.532 0.916 2.632; N 0.331 1.017 1.478; C 1.642 1.557 1.731; H 0.828 -0.098 3.994; H -0.258 -1.175 3.110; H -0.870 -0.203 4.456; H -0.513 1.878 3.162; H -1.559 0.784 2.284; H 2.240 0.961 2.435; H 2.204 1.620 0.798; H 1.566 2.570 2.146; C 3.173 -1.731 0.065; C 1.901 -1.913 0.882; N 0.670 -1.689 0.160; C 0.298 -2.729 -0.765; H 3.200 -2.406 -0.792; H 4.058 -1.934 0.674; H 3.245 -0.707 -0.309; H 1.926 -1.236 1.739; H 1.877 -2.929 1.299; H 0.176 -3.685 -0.239; H 1.030 -2.891 -1.569; H -0.655 -2.484 -1.235; C 0.104 0.059 -3.612; C 1.194 0.236 -2.562; N 0.785 0.927 -1.361; C 0.601 2.349 -1.498; H -0.721 -0.533 -3.211; H -0.298 1.020 -3.939; H 0.495 -0.453 -4.494; H 2.040 0.781 -3.002; H 1.581 -0.746 -2.279; H 0.324 2.782 -0.536; H 1.534 2.826 -1.825; H -0.178 2.629 -2.222"}}, {"species": "Ge(NEtMe)3", "name": "tris(ethylmethylamido)germanium", "formula": "C9H24GeN3", "spin": "doublet", "⟨S²⟩_in_ωB97M-V": 0.757, "starts_relaxed": {"by the learned potential": 48, "by DFT, until clearly higher": 2}, "in_PBE0-D3(BJ)": {"bonds_to_the_centre": [{"ligand": "NEtMe", "count": 3, "distances_Å": {"Ge–N": 1.858}, "bond_order": 0.91, "relaxed_force_constant_N_per_m": 251, "ligand's_intrinsic_charge_e": -0.26}], "angles_degrees": {"N–Ge–N": [105]}, "centre's_charge_e": {"intrinsic": 0.78, "Bader": 1.46}, "centre's_intrinsic_spin_population": 0.46, "dipole_moment_D": 0.03, "highest_filled_level_eV": -4.73, "orbital_gap_eV": 2.63, "zero_point_energy_kJ_per_mol": 869.2, "entropy_at_298_K_J_per_mol_K": 583, "strongest_harmonic_infrared_bands_[cm⁻¹,km/mol]": [[1023, 235], [2978, 284], [2989, 239], [3023, 122], [3123, 193]], "atoms_Å": "Ge 0.000 0.000 0.000; C -1.087 1.005 -3.308; C -1.529 -0.112 -2.373; N -1.570 0.226 -0.968; C -2.536 1.233 -0.612; H -1.072 0.658 -4.344; H -0.083 1.345 -3.045; H -1.760 1.862 -3.257; H -2.528 -0.461 -2.672; H -0.857 -0.968 -2.500; H -2.569 1.338 0.472; H -3.531 0.925 -0.958; H -2.337 2.225 -1.042; C 1.454 2.740 1.877; C 0.015 2.355 1.560; N -0.272 0.938 1.580; C -0.132 0.305 2.867; H 2.137 2.279 1.160; H 1.745 2.420 2.879; H 1.582 3.823 1.826; H -0.247 2.742 0.570; H -0.658 2.853 2.272; H -0.755 0.830 3.603; H -0.473 -0.728 2.804; H 0.895 0.299 3.259; C 2.183 -2.892 -0.090; C 1.252 -2.335 0.979; N 0.003 -1.789 0.498; C -0.884 -2.745 -0.115; H 1.720 -3.717 -0.635; H 3.104 -3.268 0.360; H 2.444 -2.113 -0.809; H 1.777 -1.550 1.533; H 1.025 -3.125 1.709; H -1.071 -3.571 0.583; H -0.500 -3.188 -1.045; H -1.835 -2.265 -0.341"}}, {"species": "NEtMe", "name": "ethylmethylaminyl radical", "formula": "C3H8N", "smiles": "CC[N]C", "spin": "doublet", "⟨S²⟩_in_ωB97M-V": 0.754}], "run_times": ["search over shapes, conformers and spins, with the learned potential OrbMol-v2, 3 runs (12 to 49 atoms): 22 to 1,790 s each on 4 vCPUs (AMD EPYC, Intel Xeon).", "PBE0-D3(BJ) relaxations and vibrations, in the DFT code (49 atoms): 670 s on 32 vCPUs (AMD EPYC).", "single points in four functionals, with PBE0's charges and bond orders, in the DFT code (49 atoms): 243 s on 32 vCPUs (AMD EPYC).", "PBE0-D3(BJ) relaxations and vibrations, in the DFT code (37 atoms): 728 s on 16 vCPUs (AMD EPYC).", "single points in four functionals, with PBE0's charges and bond orders, in the DFT code (37 atoms): 272 s on 16 vCPUs (AMD EPYC).", "PBE0-D3(BJ) relaxations and vibrations, in the DFT code (12 atoms): 32 s on 4 vCPUs (AMD EPYC).", "single points in four functionals, with PBE0's charges and bond orders, in the DFT code (12 atoms): 47 s on 4 vCPUs (AMD EPYC).", "PBE0-D3(BJ) single points of the two unrelaxed fragments, in the DFT code (37 atoms): 16 s on 16 vCPUs (AMD EPYC)."]}